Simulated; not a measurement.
{"film": "amorphous In–Ga oxide (In:Ga = 1:5)", "defect": "none", "method": "Plane-wave PAW DFT in VASP 6.6.1, with the potentials In_d, Ga_d_GW, Zn, O and H, at 450 eV, in a periodic amorphous cell of about 72 metal atoms, made self-consistent at the one k-point (¼, ¼, ¼). Each run begins with a rough one in PBEsol, which in a charged cell gives a BRMIX warning, as it starts from neutral atoms. Every run is a single point at a structure that r²SCAN relaxed in our DFT code, in a cell that a learned potential had quenched. r²SCAN and LAK are meta-GGAs, and HSE06 is a screened hybrid. A quadrupole coupling, as NMR sees it, is C_Q = eQV_zz/h, where V_zz is the largest principal value in size of the electric field gradient at the nucleus, with the atoms at rest and no spin. η is that tensor's asymmetry, from 0 to 1, and near 1 the sign of C_Q means little. Q is 2.85783 for ²H, −25.58 for ¹⁷O, 772 for ¹¹⁵In, 107 for ⁷¹Ga and 122 for ⁶⁷Zn, in mb (Pyykkö, Mol. Phys. 116, 1328, 2018), the last good to 8%. The cores are frozen, so their polarisation is left out. Semicore r²SCAN frees the s and p shells under the metals' d shells, with their _sv_GW potentials at 520 eV. In, Ga and Zn count as bonded to O within 2.65, 2.35 and 2.5 Å, and to H within 2.45, 2.2 and 2.25, and H to O within 1.3.", "film's_making": "The film is modelled by 8 cubic, periodic and stoichiometric cells of 180 atoms, with no surface and no hydrogen of their own. A learned potential cooled each from a melt, at 10 K/ps from 1,900 to 700 K, at no pressure. r²SCAN relaxed the cells to zero pressure, though a cube keeps a shear stress of about 1 GPa, and aged them: it put a vacancy (neutral, and +2) or a proton at each O, or a hydride beside each metal atom, relaxed, undid that and relaxed again, and kept any form that was over 0.04 eV lower with no O–O or metal–metal bond. A wider search can still find lower ones. A sputtered or ALD film isn't made so, and its structure may differ.", "known_errors": "Against PySCF's r²SCAN with all electrons in 11 small molecules, the gradients at In, Ga and Zn were on average 10 to 12% too small with the usual potentials, and 2 to 4% with semicore ones, which free the next s and p shells. With either they were about 4% too small at O, and 3% too large at H. In four cells of amorphous InGaZnO₄, semicore potentials raised In's by 10%, Ga's by 9% and Zn's by 4%. No value here is corrected for that. In five defects' cells with the usual potentials, a cutoff of 600 eV or four k-points moved an element's in r²SCAN by under 1% on average. No larger cell was tried, and no second code has repeated a film.", "lab_check": "Against seven measured couplings of Zn, Ga and O in crystalline oxides and hydroxides, r²SCAN's median miss was 20%, which misses our bar of 15%, LAK's 20% and HSE06's 18%. r²SCAN's were 20 to 26% too small at three Ga, 43% at the one Zn, and up to 17% too large at three O. With semicore potentials, which we tried afterwards, its median miss was 18%. We found none at In or H, or in a film.", "series": "Quadrupole couplings: perfect cells of amorphous In–Ga oxide (In:Ga = 1:5)", "cell": {"name": "cell 7", "atoms": "In12 Ga60 O108", "side_Å": 12.94, "film's_density_g/cm³": 5.5}, "¹¹⁵In": {"columns": "the atom (and its neighbours), its shortest and longest bonds in Å, C_Q in MHz in r²SCAN, LAK, HSE06 and semicore r²SCAN, and η in r²SCAN", "rows": ["0 (5 O) 2.11 2.20 136 135 143 148 0.40", "1 (6 O) 2.10 2.43 211 210 221 222 0.63", "2 (6 O) 2.12 2.57 225 222 235 247 0.27", "3 (4 O) 2.01 2.14 -331 -326 -352 -360 0.48", "4 (5 O) 2.06 2.33 200 195 213 222 0.62", "5 (6 O) 2.08 2.28 103 101 109 115 0.51", "6 (4 O) 2.01 2.07 302 297 -319 -337 1.00", "7 (5 O) 2.08 2.13 161 158 169 180 0.15", "8 (6 O) 2.12 2.26 -132 -130 -140 -134 0.39", "9 (6 O) 2.04 2.44 -281 -279 -297 -300 0.85", "10 (5 O) 2.03 2.28 -297 -294 -312 320 0.93", "11 (6 O) 2.12 2.40 127 125 134 143 0.81"], "mean_size_of_C_Q_MHz": {"all": {"r²SCAN": 209, "LAK": 206, "HSE06": 220, "semicore r²SCAN": 227}, "the 4 with 5 O": {"r²SCAN": 199, "LAK": 196, "HSE06": 209, "semicore r²SCAN": 218}, "the 6 with 6 O": {"r²SCAN": 180, "LAK": 178, "HSE06": 189, "semicore r²SCAN": 194}}}, "⁷¹Ga": {"columns": "the atom (and its neighbours), its shortest and longest bonds in Å, C_Q in MHz in r²SCAN, LAK, HSE06 and semicore r²SCAN, and η in r²SCAN", "rows": ["12 (5 O) 1.88 1.98 15.1 15.3 15.6 16.4 0.89", "13 (5 O) 1.86 2.02 10.8 10.8 11.1 12.0 0.73", "14 (4 O) 1.85 1.89 9.7 9.7 10.1 10.5 0.26", "15 (5 O) 1.86 1.98 -16.2 -16.3 -16.8 -17.1 0.54", "16 (5 O) 1.89 2.07 -10.2 -10.3 10.6 -11.8 0.99", "17 (5 O) 1.86 2.00 -15.4 -15.6 -16.0 -16.9 0.92", "18 (4 O) 1.83 1.92 19.7 20.0 20.4 21.3 0.36", "19 (5 O) 1.86 2.02 13.5 13.4 13.7 15.0 0.39", "20 (6 O) 1.92 2.27 18.2 18.6 18.7 18.7 0.35", "21 (5 O) 1.86 2.02 -15.6 -15.8 -16.3 -16.5 0.54", "22 (5 O) 1.82 2.17 12.6 12.8 13.2 13.2 0.41", "23 (5 O) 1.83 2.05 20.5 20.6 20.8 22.3 0.59", "24 (4 O) 1.80 1.90 -19.1 -19.0 -19.7 -20.4 0.74", "25 (5 O) 1.84 1.92 16.7 16.8 17.3 17.9 0.20", "26 (5 O) 1.89 1.98 -17.0 -17.0 -17.3 -18.2 0.57", "27 (5 O) 1.83 2.31 -10.8 -10.9 -11.2 -11.6 0.90", "28 (4 O) 1.82 1.90 21.7 21.8 22.4 23.6 0.61", "29 (4 O) 1.81 1.92 17.5 17.6 18.2 19.4 0.83", "30 (5 O) 1.88 1.97 19.6 19.6 19.9 21.5 0.18", "31 (5 O) 1.87 2.10 20.9 21.0 21.5 23.2 0.19", "32 (5 O) 1.88 2.00 3.9 3.8 4.1 4.1 0.60", "33 (4 O) 1.83 1.97 12.9 12.9 13.5 14.2 0.93", "34 (5 O) 1.84 1.99 -10.5 -10.7 -10.9 -11.9 0.24", "35 (6 O) 1.86 2.15 -25.5 -25.9 -26.3 -27.4 0.37", "36 (4 O) 1.84 1.87 -10.8 -10.8 -11.3 -12.0 0.72", "37 (5 O) 1.82 2.26 28.6 29.1 29.8 30.8 0.24", "38 (5 O) 1.84 2.28 -25.5 -25.6 -26.4 -27.7 0.45", "39 (6 O) 1.95 2.08 14.8 14.9 15.2 15.7 0.40", "40 (4 O) 1.85 1.89 22.1 21.9 22.7 24.2 0.64", "41 (5 O) 1.88 1.98 19.1 19.0 19.5 20.5 0.44", "42 (5 O) 1.88 2.08 -8.9 -9.0 -9.1 -9.8 0.80", "43 (5 O) 1.83 2.17 20.0 20.0 20.5 21.4 0.75", "44 (5 O) 1.90 2.06 12.9 12.9 13.4 13.9 0.51", "45 (5 O) 1.90 1.98 13.8 14.0 14.2 15.0 0.28", "46 (4 O) 1.83 1.95 25.9 26.0 26.6 27.8 0.38", "47 (4 O) 1.81 1.90 15.5 15.5 15.9 16.5 0.78", "48 (5 O) 1.92 1.96 18.7 18.8 19.2 20.3 0.69", "49 (4 O) 1.82 1.93 21.9 22.0 22.8 24.1 0.90", "50 (4 O) 1.81 1.89 33.4 33.4 34.2 36.5 0.35", "51 (4 O) 1.83 1.89 -14.8 -15.0 -15.5 -16.3 0.51", "52 (5 O) 1.86 2.13 -13.9 -14.0 -14.4 -15.1 0.91", "53 (6 O) 1.94 2.15 10.5 10.6 10.9 11.3 0.77", "54 (5 O) 1.86 1.98 -13.6 -13.7 -14.2 -14.3 0.84", "55 (4 O) 1.82 1.87 -14.7 -14.7 -15.1 -16.6 0.80", "56 (4 O) 1.85 1.94 -16.5 -16.4 -17.1 -17.7 0.85", "57 (4 O) 1.81 1.88 -16.9 -16.9 -17.4 -18.4 0.98", "58 (4 O) 1.86 1.92 -23.0 -23.0 -24.1 -25.3 0.35", "59 (4 O) 1.82 1.90 22.9 22.9 23.8 25.0 0.21", "60 (5 O) 1.90 2.04 22.2 22.3 22.9 24.2 0.61", "61 (4 O) 1.80 1.88 -19.6 -19.6 -20.6 -20.4 0.25", "62 (4 O) 1.86 1.90 18.2 18.2 18.7 20.2 0.34", "63 (5 O) 1.84 2.08 -21.6 -21.7 -22.4 -23.2 0.90", "64 (4 O) 1.80 1.89 16.6 16.7 17.5 17.4 0.90", "65 (5 O) 1.87 2.12 23.1 23.2 23.7 25.5 0.53", "66 (4 O) 1.83 1.88 -7.6 -7.6 -7.8 -8.6 0.90", "67 (4 O) 1.83 1.86 16.8 16.7 17.1 18.4 0.28", "68 (4 O) 1.80 1.88 -20.0 -20.2 -21.0 -21.9 0.41", "69 (4 O) 1.81 1.94 16.8 16.7 17.5 17.7 0.71", "70 (6 O) 1.93 2.04 -4.0 -4.0 -4.1 -4.3 0.76", "71 (4 O) 1.85 1.89 17.1 17.0 17.5 19.0 0.68"], "mean_size_of_C_Q_MHz": {"all": {"r²SCAN": 16.9, "LAK": 17.0, "HSE06": 17.5, "semicore r²SCAN": 18.4}, "the 26 with 4 O": {"r²SCAN": 18.1, "LAK": 18.2, "HSE06": 18.8, "semicore r²SCAN": 19.7}, "the 29 with 5 O": {"r²SCAN": 16.2, "LAK": 16.4, "HSE06": 16.8, "semicore r²SCAN": 17.6}, "the 5 with 6 O": {"r²SCAN": 14.6, "LAK": 14.8, "HSE06": 15.0, "semicore r²SCAN": 15.5}}}, "¹⁷O": {"columns": "the atom (and its neighbours), its shortest and longest bonds in Å, C_Q in MHz in r²SCAN, LAK, HSE06 and semicore r²SCAN, and η in r²SCAN", "rows": ["72 (InGa2) 1.83 2.13 -3.99 -3.79 -4.11 -4.00 0.91", "73 (InGa3) 1.82 2.28 4.28 -4.08 4.41 4.29 0.96", "74 (Ga3) 1.80 2.04 5.65 5.35 5.80 5.67 0.59", "75 (Ga3) 1.84 1.95 5.37 5.04 5.57 5.40 0.20", "76 (Ga3) 1.87 2.27 5.80 5.54 5.96 5.82 0.39", "77 (Ga3) 1.86 1.94 5.15 4.95 5.27 5.17 0.27", "78 (Ga3) 1.88 1.98 4.03 3.79 4.19 4.04 0.60", "79 (InGa3) 1.87 2.28 -3.99 -3.80 -4.11 -4.00 0.20", "80 (Ga3) 1.85 1.95 6.57 6.28 6.70 6.59 0.52", "81 (Ga3) 1.85 1.92 6.76 6.46 6.90 6.78 0.17", "82 (In2Ga) 1.82 2.13 5.03 4.65 5.26 5.03 0.12", "83 (InGa2) 1.81 2.08 5.68 5.31 5.90 5.69 0.16", "84 (InGa3) 1.90 2.26 -2.48 -2.41 2.56 -2.49 0.94", "85 (InGa2) 1.87 2.16 -5.42 -5.21 -5.53 -5.44 0.86", "86 (In2Ga2) 1.88 2.31 -2.13 -2.05 -2.14 -2.14 0.60", "87 (InGa2) 1.83 2.12 5.38 4.99 5.62 5.39 0.12", "88 (Ga3) 1.85 1.86 6.86 6.54 6.99 6.88 0.44", "89 (Ga3) 1.86 2.01 6.58 6.26 6.75 6.60 0.70", "90 (Ga3) 1.83 2.00 4.75 4.42 4.91 4.77 0.49", "91 (Ga3) 1.83 1.91 4.59 4.18 4.83 4.61 0.52", "92 (Ga3) 1.85 1.90 5.88 5.44 6.09 5.89 0.39", "93 (InGa2) 1.85 2.33 5.63 5.38 5.77 5.65 0.85", "94 (Ga3) 1.83 1.95 5.67 5.32 5.89 5.70 0.91", "95 (Ga3) 1.82 1.97 4.10 3.84 4.26 4.11 0.86", "96 (Ga3) 1.85 1.90 6.21 5.81 6.39 6.22 0.09", "97 (Ga3) 1.87 2.15 3.10 2.90 3.22 3.12 0.72", "98 (Ga3) 1.81 1.98 5.92 5.54 6.11 5.94 0.21", "99 (InGa2) 1.84 2.12 3.57 3.36 3.70 3.57 0.31", "100 (Ga3) 1.88 1.90 5.06 4.67 5.28 5.08 0.50", "101 (InGa2) 1.85 2.15 4.31 3.92 4.58 4.32 0.47", "102 (Ga3) 1.86 1.96 5.02 4.80 5.14 5.04 0.31", "103 (In2Ga) 1.98 2.12 4.23 3.88 4.47 4.23 0.49", "104 (Ga3) 1.87 1.91 5.05 4.68 5.27 5.07 0.33", "105 (Ga3) 1.85 1.90 5.31 4.91 5.54 5.33 0.29", "106 (Ga3) 1.81 2.00 5.05 4.78 5.18 5.07 0.26", "107 (InGa2) 1.86 2.04 5.17 4.80 5.41 5.19 0.33", "108 (InGa2) 1.83 2.20 4.67 4.35 4.87 4.68 0.55", "109 (In2Ga) 1.88 2.09 5.88 5.43 6.17 5.88 0.55", "110 (Ga3) 1.87 1.96 4.48 4.26 4.59 4.50 0.98", "111 (Ga3) 1.85 1.98 5.34 5.07 5.48 5.35 0.47", "112 (InGa2) 1.88 2.14 4.57 4.36 4.73 4.59 0.52", "113 (Ga3) 1.85 2.02 5.35 5.03 5.56 5.37 0.68", "114 (InGa2) 1.86 2.15 6.19 5.83 6.40 6.20 0.36", "115 (Ga3) 1.87 2.00 3.34 3.12 3.50 3.35 0.62", "116 (In3Ga) 1.89 2.33 -2.19 -2.13 -2.20 -2.19 0.36", "117 (Ga3) 1.80 2.01 5.74 5.39 5.91 5.75 0.89", "118 (InGa2) 1.88 2.01 5.08 4.69 5.30 5.08 0.71", "119 (Ga3) 1.86 1.95 4.95 4.73 5.03 4.96 0.77", "120 (Ga3) 1.83 1.91 5.20 4.88 5.39 5.22 0.34", "121 (InGa2) 1.86 2.12 4.55 4.30 4.70 4.56 0.64", "122 (Ga3) 1.83 1.99 -4.90 -4.69 -5.05 -4.91 0.91", "123 (In2Ga2) 1.87 2.43 2.28 2.20 2.34 2.29 0.67", "124 (Ga4) 1.92 2.10 -2.89 -2.75 -2.98 -2.90 0.66", "125 (Ga3) 1.80 2.00 5.32 4.92 5.55 5.34 0.22", "126 (Ga3) 1.84 1.98 5.00 4.74 5.16 5.02 0.20", "127 (Ga4) 1.90 2.08 2.28 2.15 2.36 2.30 0.71", "128 (In2Ga2) 1.89 2.57 -4.95 -4.80 -5.04 -4.95 0.33", "129 (InGa2) 1.83 2.12 5.17 4.74 5.42 5.18 0.41", "130 (Ga3) 1.86 1.94 5.31 5.01 5.49 5.33 0.69", "131 (Ga3) 1.83 1.95 4.47 4.10 4.74 4.49 0.36", "132 (InGa2) 1.81 2.12 5.08 4.58 5.35 5.08 0.77", "133 (Ga3) 1.87 1.99 3.28 3.08 3.41 3.30 0.16", "134 (Ga3) 1.82 1.92 4.79 4.51 4.97 4.81 0.67", "135 (InGa2) 1.85 2.07 6.35 5.93 6.58 6.35 0.18", "136 (InGa2) 1.98 2.08 -4.13 -3.87 -4.31 -4.14 0.86", "137 (Ga3) 1.88 1.94 4.85 4.59 5.00 4.87 0.20", "138 (In2Ga2) 1.96 2.31 3.25 3.01 3.45 3.26 0.68", "139 (InGa2) 1.84 2.15 5.30 5.03 5.48 5.32 0.32", "140 (Ga3) 1.87 1.92 5.62 5.28 5.82 5.64 0.23", "141 (InGa2) 1.85 2.12 5.67 5.34 5.85 5.68 0.40", "142 (Ga3) 1.82 1.91 4.72 4.28 4.97 4.73 0.62", "143 (Ga3) 1.87 1.90 6.58 6.17 6.79 6.61 0.06", "144 (Ga3) 1.87 2.02 6.71 6.36 6.88 6.73 0.26", "145 (Ga3) 1.84 1.95 5.14 4.85 5.26 5.16 0.15", "146 (Ga3) 1.83 1.90 5.20 4.85 5.42 5.23 0.49", "147 (InGa2) 1.81 2.10 4.95 4.54 5.20 4.96 0.26", "148 (Ga4) 1.91 2.07 2.96 2.87 3.01 2.98 0.44", "149 (Ga3) 1.80 1.93 5.59 5.19 5.80 5.61 0.61", "150 (In3Ga) 1.88 2.44 3.16 3.06 3.24 3.15 0.59", "151 (Ga3) 1.87 1.97 4.46 4.10 4.65 4.48 0.88", "152 (InGa2) 1.89 2.13 5.61 5.31 5.77 5.61 0.76", "153 (Ga3) 1.85 1.99 6.51 6.22 6.63 6.53 0.48", "154 (Ga3) 1.86 1.96 6.30 6.08 6.39 6.32 0.04", "155 (InGa2) 1.82 2.11 6.06 5.65 6.32 6.08 0.19", "156 (Ga4) 1.94 2.15 -2.52 -2.37 -2.61 -2.52 0.86", "157 (Ga3) 1.82 1.97 -5.20 -4.91 -5.39 -5.22 0.92", "158 (InGa3) 1.98 2.28 -2.40 -2.27 -2.54 -2.39 0.37", "159 (In2Ga2) 1.93 2.40 2.64 -2.56 2.69 -2.63 1.00", "160 (Ga3) 1.88 1.90 6.53 6.18 6.71 6.56 0.38", "161 (Ga3) 1.84 2.02 4.68 4.39 4.86 4.68 0.59", "162 (InGa2) 1.88 2.06 6.38 5.96 6.56 6.39 0.10", "163 (InGa3) 1.90 2.20 3.14 2.96 3.24 3.15 0.09", "164 (In2Ga) 1.93 2.13 -5.18 -4.85 -5.42 -5.18 0.95", "165 (InGa2) 1.84 2.07 4.70 4.32 4.93 4.71 0.17", "166 (InGa2) 1.87 2.16 4.92 4.57 5.13 4.93 0.77", "167 (In2Ga) 1.82 2.20 -3.37 -3.22 -3.44 -3.36 0.35", "168 (InGa3) 1.92 2.27 -1.88 -1.76 -1.96 -1.89 0.22", "169 (InGa3) 1.92 2.17 3.23 3.05 3.35 3.24 0.67", "170 (InGa2) 1.85 2.20 4.56 4.32 4.70 4.57 0.74", "171 (Ga3) 1.83 1.95 5.62 5.26 5.84 5.64 0.53", "172 (InGa2) 1.86 2.10 4.58 4.30 4.74 4.59 0.76", "173 (InGa2) 1.82 2.16 5.74 5.36 5.98 5.76 0.28", "174 (Ga3) 1.86 1.95 5.37 4.99 5.55 5.38 0.38", "175 (In2Ga) 1.92 2.05 5.91 5.63 6.07 5.91 0.51", "176 (Ga3) 1.86 1.89 4.43 4.15 4.64 4.46 0.47", "177 (Ga3) 1.88 1.92 3.57 3.19 3.82 3.58 0.85", "178 (InGa3) 1.86 2.40 2.54 2.43 2.56 2.55 0.93", "179 (Ga3) 1.82 2.02 4.79 4.47 4.96 4.80 0.74"], "mean_size_of_C_Q_MHz": {"all": {"r²SCAN": 4.78, "LAK": 4.49, "HSE06": 4.94, "semicore r²SCAN": 4.79}, "the 89 with 3 metals": {"r²SCAN": 5.18, "LAK": 4.86, "HSE06": 5.36, "semicore r²SCAN": 5.19}, "the 19 with 4 metals": {"r²SCAN": 2.9, "LAK": 2.77, "HSE06": 2.99, "semicore r²SCAN": 2.91}}}, "run_times": ["r²SCAN ground state, with core levels and field gradients, in VASP (180 atoms): 568 s on 16 vCPUs (Intel Xeon).", "LAK ground state, with core levels and field gradients, in VASP (180 atoms): 754 s on 16 vCPUs (Intel Xeon).", "HSE06 ground state, with core levels and field gradients, in VASP (180 atoms): 3,268 s on 16 vCPUs (Intel Xeon).", "semicore r²SCAN ground state, with core levels and field gradients, in VASP (180 atoms): 2,311 s on 16 vCPUs (AMD EPYC)."]}